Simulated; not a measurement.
{"formula": "LaCoN3", "space_group": "C2/m", "property": "Bader charges", "method": {"name": "r²SCAN, with Bader's analysis of the density", "program": "our DFT code", "known_error": "In our tests on over 100 crystals, our DFT code's and VASP's mean charges of an element differed by 0.01 e in the median, and by about 0.3 e at most, in perchlorates, where our DFT code's match a calculation with all the electrons."}, "notes": ["Sites are numbered by element in the order of the structure's list, and are given only where an element's atoms differ by 0.05 e or more.", "A Bader charge is not an oxidation state: in a salt it's usually smaller, and in an alloy it also counts how the atoms share the space.", "Our own script averages the atoms' charges, and gives any maximum of the density on a bond between two like atoms of a non-metal or metalloid to those atoms.", "The remaining notes are on the crystal's structure and ground state.", "r²SCAN puts the magnetic metals Cr, Fe and Co too low in energy beside many of their compounds, so this crystal's energy above the hull may be too high."], "structure": {"cell": {"a": 10.707, "b": 4.047, "c": 7.445, "beta": 103.04}, "sites": [["La", "4i", 0.1645, 0, 0.2996], ["Co", "4i", 0.4587, 0, 0.3457], ["N", "4i", 0.3506, 0, 0.9617], ["N", "4i", 0.3669, 0, 0.5266], ["N", "4i", 0.3943, 0, 0.1207]], "relaxed_in": "r²SCAN", "starting_structure": "a calculated one from the Materials Project"}, "values": {"mean_charges_e": {"La": 1.89, "Co": 0.53, "N": -0.81}, "charges_of_unlike_sites_e": {"N1": -0.43, "N2": -1.49, "N3": -0.49}, "mean_basin_volumes_Å3": {"La": 21.7, "Co": 14.8, "N": 14.0}}, "ground_state": {"method": "r²SCAN", "program": "our DFT code", "energy_above_hull_meV_per_atom": 36, "magnetic_order": "none"}, "notes_on_the_results": {"notes": ["The remaining notes are on the crystal's structure and ground state.", "At its size, the gap in r²SCAN is typically 20 to 40% too narrow, by our tests, and can be under half the real one."]}, "run_times": {"this_property": ["Our DFT code, r²SCAN single point with Bader charges (10 atoms, 240 k-points): 21 s on 4 vCPUs (AMD EPYC)."]}}